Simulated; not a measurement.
{"formula": "CoSO4", "space_group": "P3_121", "property": "magnetic ordering temperature, exchange couplings and magnons", "method": {"name": "r²SCAN+U (U = 2.3 eV on Co) fit to collinear orders' energies, with a classical Monte Carlo", "program": "The DFT code and UppASD 6.0.2", "known_error": "On oxides and fluorides with a U it was mostly too low, and came within a quarter of the measured ordering temperature for 7 of 9 in our first test but only 1 of 11 in a second, where it gave 0.1 to 2 times the measured one, and it was far too high for a ferromagnetic iodide."}, "notes": ["These values belong to the calculated collinear order, which may well not be the real one, and another order would have others.", "The couplings are from the energies of collinear orders, with the relaxed crystal held. 14 runs were made, in cells of up to 36 atoms. The k-meshes have 24 to 50 points.", "The model leaves out anisotropy, which can hold a collinear order against a small gain.", "The Curie–Weiss temperature is much rougher than an ordering temperature, and can have the wrong sign where couplings compete.", "A coupling's neighbours are the number of such pairs that an atom of its first site has, on average.", "With the same couplings, quantum spins S would have mean-field and Curie–Weiss temperatures (S + 1)/S times as large as these classical ones.", "With a U the couplings and magnons may still be too strong. Classical spins order too low, which can hide that in the temperature.", "The remaining notes are on the crystal's structure and ground state.", "In our tests on oxides, the gap in r²SCAN with a U missed measured ones by 0.5 eV on average, and was about as often too wide as too narrow.", "r²SCAN+U can choose the wrong magnetic order, or give one to a crystal that really has none."], "caution": "Some of these results are doubtful; see the notes after them.", "values": {"neel_temperature_K": null, "mean_field_temperature_K": null, "curie_weiss_temperature_K": -6.4, "model_keeps_the_order": false, "magnon_bandwidth_meV": null, "mean_spins_with_what_they_induce_μB": {"Co": 3.0}, "chief_couplings": [{"pair": "Co–Co", "distance_Å": 4.56, "neighbours": 4, "spins": "33% opposed", "J_meV": 0.06}, {"pair": "Co–Co", "distance_Å": 4.88, "neighbours": 4, "spins": "67% opposed", "J_meV": -0.26}, {"pair": "Co–Co", "distance_Å": 4.88, "neighbours": 2, "spins": "67% opposed", "J_meV": 0.0}, {"pair": "Co–Co", "distance_Å": 5.49, "neighbours": 2, "spins": "33% opposed", "J_meV": -0.05}, {"pair": "Co–Co", "distance_Å": 5.94, "neighbours": 2, "spins": "opposed", "J_meV": -0.37}, {"pair": "Co–Co", "distance_Å": 8.07, "neighbours": 4, "spins": "67% opposed", "J_meV": 0.0}]}, "measured": ["Measured on CoSO4 (phase not stated): Curie-Weiss temperature -47 K.", "Measured on CoSO4 (phase not stated): Curie-Weiss temperature -29.9 K."], "structure": {"cell": {"a": 4.879, "c": 11.536}, "sites": [["Co", "3a", 0.4641, 0, "1/3"], ["S", "3b", 0.4556, 0, "5/6"], ["O", "6c", 0.062, 0.6592, 0.2694], ["O", "6c", 0.1406, 0.7233, 0.8079]], "relaxed_in": "r²SCAN+U (U = 2.3 eV on Co)", "starting_structure": "a calculated one from the Alexandria database"}, "ground_state": {"method": "r²SCAN+U", "program": "dft", "energy_above_hull_meV_per_atom": 42, "magnetic_order": "antiferromagnetic"}, "notes_on_the_results": {"notes": ["They are fitted to E = −Σ J e·e over pairs of unit vectors, so a positive J favours parallel spins. There are 7 couplings, out to 8.6 Å, which take in those of longer bonds. Of the couplings, 1 is too small to tell from none, and taken as none. The fit has no separate term for 5 bonds within that reach, the shortest at 7.35 Å, so their couplings are either missing or taken in by others. The fit misses the energies by 0.00 meV per spin, where those energies span 1.4 meV per spin.", "All of one atom's couplings add up to: Co +1.15 meV. In such a sum each counts as positive where it favours this order. In the model, parallel spins lie 1.4 meV per spin above this order, with the structure held.", "Cooled in UppASD, the model ends in a spiral or canted state, 0.18 meV per spin below this order. That gain is 23.6% of the cooled state's energy. In that state the Co–Co pairs at 4.88 Å that are parallel in this order have a mean cosine of −0.50, and the Co–Co pairs at 4.88 Å that are opposed in this order have a mean cosine of −0.50.", "In a classical Monte Carlo (UppASD) the cooled state orders at 3.2 K, against 5.8 K in mean field. Since that state isn't the collinear order that was calculated, neither of its temperatures is given as a value.", "The remaining notes are on the crystal's structure and ground state.", "The crystal lies 42 meV per atom above another structure of this formula, one from the Materials Project in space group Cmcm."]}, "run_times": {"this_property": ["r²SCAN+U single point, 10 runs (36 atoms, spin-polarised): from 13 s to 36 s (both of those: 25 k-points) on 16 vCPUs (Intel Xeon), summing to 3.9 min.", "r²SCAN+U single point, 4 runs (spin-polarised): from 24 s (18 atoms, 50 k-points) to 45 s (36 atoms, 25 k-points) on 4 vCPUs (Intel Xeon), summing to 2.3 min.", "UppASD, classical Heisenberg Monte Carlo temperature scan with the model's ground state (6 spins and 54 couplings per cell, supercells of some thousands of spins): 23 s on 16 vCPUs (Intel Xeon).", "Together these used 78 vCPU-minutes."]}}